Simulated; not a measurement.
{"series": "exchange with a surface group, as the reaction changes (crystal: Ge; face: (001)-2×1; cover of the other sites: Cl; at a surface Sn atom next to Ge)", "what_changes": "the reaction", "about": "These values are gathered from the members' own records, and the series may have further members that aren't given here. A pair of members is compared in the methods that have both. The methods disagree on it if two put it in opposite orders, each by more than any stated margin, and it's otherwise too close to tell if one is within that margin. Signs are counted likewise. A percentage is null where the mean size is within the margin. Agreement between methods doesn't show that they're right.", "quantities": [{"quantity": "the barrier from the lowest earlier minimum on the surface to the saddle, in eV", "methods_and_checks": [{"for": ["AsH₃(g) + Cl* → AsH₂* + HCl(g)", "GeH₄(g) + Cl* → GeH₃* + HCl(g)", "GeH₄(g) + Cl* → H* + GeH₃Cl(g)", "Ge₂H₆(g) + Cl* → GeH₃* + GeH₃Cl(g)", "H₂(g) + Cl* → H* + HCl(g)", "P(SiH₃)₃(g) + Cl* → P(SiH₃)₂* + SiH₃Cl(g)", "PH₃(g) + Cl* → PH₂* + HCl(g)", "SiH₂Cl₂(g) + Cl* → H* + SiHCl₃(g)", "SiH₄(g) + Cl* → H* + SiH₃Cl(g)", "SiH₄(g) + Cl* → SiH₃* + HCl(g)", "Si₂H₆(g) + Cl* → SiH₃* + SiH₃Cl(g)"], "about": "Plane-wave PAW DFT on slabs in the DFT code, with no zero-point terms. A learned potential proposed the structures, r²SCAN+rVV10 converged them, and any other method is a single point on those. This sort of step hasn't been checked against measurements. Where 17 of our saddles' energies from the gas were set against experiments, mostly for small molecules on silicon and metals, r²SCAN+rVV10 was off by 0.38 eV on average (70% of their mean size), and too low in 16. On the same structures the error was 0.30 eV (55%) in rev-vdW-DF2, 0.28 eV (51%) in RPBE. RPBE has no dispersion term, so can put a state that dispersion binds, as it does a large adsorbed molecule, far too high. The methods' agreement is therefore also counted without it. A value “on a cluster” is a hybrid's on the slab, corrected to the named method on a cluster that is cut from it, and so isn't independent of that hybrid's."}, {"for": ["BH₃(g) + Cl* → BH₂* + HCl(g)"], "about": "Plane-wave PAW DFT on slabs in the DFT code, with no zero-point terms. A learned potential proposed the structures, r²SCAN+rVV10 converged them, and any other method is a single point on those. This sort of step hasn't been checked against measurements. Where 17 of our saddles' energies from the gas were set against experiments, mostly for small molecules on silicon and metals, r²SCAN+rVV10 was off by 0.38 eV on average (70% of their mean size), and too low in 16. On the same structures the error was 0.30 eV (55%) in rev-vdW-DF2, 0.28 eV (51%) in RPBE. RPBE has no dispersion term, so can put a state that dispersion binds, as it does a large adsorbed molecule, far too high. The methods' agreement is therefore also counted without it."}], "members": [{"member": "AsH₃(g) + Cl* → AsH₂* + HCl(g)", "r²SCAN+rVV10": 0.77, "CCSD(T) on a cluster": 0.89, "HSE06-D3(BJ)": 0.71, "rev-vdW-DF2": 0.72, "RPBE": 1.07, "ωB97M-V": 0.9}, {"member": "BH₃(g) + Cl* → BH₂* + HCl(g)", "note": "Only a part of the step has a saddle."}, {"member": "GeH₄(g) + Cl* → GeH₃* + HCl(g)", "r²SCAN+rVV10": 1.48, "CCSD(T) on a cluster": 1.69, "HSE06-D3(BJ)": 1.49, "rev-vdW-DF2": 1.33, "RPBE": 1.74, "ωB97M-V": 1.69}, {"member": "GeH₄(g) + Cl* → H* + GeH₃Cl(g)", "r²SCAN+rVV10": 1.31, "CCSD(T) on a cluster": 1.49, "HSE06-D3(BJ)": 1.31, "rev-vdW-DF2": 1.22, "RPBE": 1.5, "ωB97M-V": 1.44}, {"member": "Ge₂H₆(g) + Cl* → GeH₃* + GeH₃Cl(g)", "note": "Its own record lists a doubt.", "r²SCAN+rVV10": 1.65, "CCSD(T) on a cluster": 1.83, "HSE06-D3(BJ)": 1.71, "rev-vdW-DF2": 1.47, "RPBE": 1.35, "ωB97M-V": 1.88}, {"member": "H₂(g) + Cl* → H* + HCl(g)", "r²SCAN+rVV10": 1.62, "CCSD(T) on a cluster": 1.98, "HSE06-D3(BJ)": 1.71, "rev-vdW-DF2": 1.57, "RPBE": 1.68, "ωB97M-V": 1.94}, {"member": "P(SiH₃)₃(g) + Cl* → P(SiH₃)₂* + SiH₃Cl(g)", "r²SCAN+rVV10": 0.75, "CCSD(T) on a cluster": 0.73, "HSE06-D3(BJ)": 0.72, "rev-vdW-DF2": 0.75, "RPBE": 0.82, "ωB97M-V": 0.71}, {"member": "PH₃(g) + Cl* → PH₂* + HCl(g)", "r²SCAN+rVV10": 0.76, "CCSD(T) on a cluster": 0.82, "HSE06-D3(BJ)": 0.72, "rev-vdW-DF2": 0.72, "RPBE": 0.92, "ωB97M-V": 0.83}, {"member": "SiH₂Cl₂(g) + Cl* → H* + SiHCl₃(g)", "r²SCAN+rVV10": 1.22, "CCSD(T) on a cluster": 1.46, "HSE06-D3(BJ)": 1.23, "rev-vdW-DF2": 1.18, "RPBE": 1.45, "ωB97M-V": 1.44}, {"member": "SiH₄(g) + Cl* → H* + SiH₃Cl(g)", "r²SCAN+rVV10": 1.23, "CCSD(T) on a cluster": 1.49, "HSE06-D3(BJ)": 1.26, "rev-vdW-DF2": 1.18, "RPBE": 1.24, "ωB97M-V": 1.47}, {"member": "SiH₄(g) + Cl* → SiH₃* + HCl(g)", "r²SCAN+rVV10": 1.61, "CCSD(T) on a cluster": 1.85, "HSE06-D3(BJ)": 1.62, "rev-vdW-DF2": 1.48, "RPBE": 1.87, "ωB97M-V": 1.84}, {"member": "Si₂H₆(g) + Cl* → SiH₃* + SiH₃Cl(g)", "note": "Its own record lists a doubt.", "r²SCAN+rVV10": 1.53, "CCSD(T) on a cluster": 1.8, "HSE06-D3(BJ)": 1.54, "rev-vdW-DF2": 1.44, "RPBE": 1.84, "ωB97M-V": 1.74}], "agreement": {"margin": 0.03, "all methods but CCSD(T) on a cluster and RPBE": {"on_each_member's_sign": {"agree": 11, "disagree": 0}, "on_each_pair's_order": {"agree": 45, "disagree": 0, "too_close_to_tell": 10}}, "all methods": {"on_each_member's_sign": {"agree": 11, "disagree": 0}, "on_each_pair's_order": {"agree": 39, "disagree": 8, "too_close_to_tell": 8}}, "HSE06-D3(BJ) against r²SCAN+rVV10": {"on_each_member's_sign": {"agree": 11, "disagree": 0}, "on_each_pair's_order": {"agree": 49, "disagree": 0, "too_close_to_tell": 6}, "mean_difference": 0.00818, "mean_absolute_difference_as_percent_of_the_mean_size": 2.5, "mean_absolute_difference_in_changes_between_members_as_percent_of_their_mean_size": 11.9}, "rev-vdW-DF2 against r²SCAN+rVV10": {"on_each_member's_sign": {"agree": 11, "disagree": 0}, "on_each_pair's_order": {"agree": 47, "disagree": 0, "too_close_to_tell": 8}, "mean_difference": -0.0791, "mean_absolute_difference_as_percent_of_the_mean_size": 6.2, "mean_absolute_difference_in_changes_between_members_as_percent_of_their_mean_size": 15.3}, "ωB97M-V against r²SCAN+rVV10": {"on_each_member's_sign": {"agree": 11, "disagree": 0}, "on_each_pair's_order": {"agree": 47, "disagree": 0, "too_close_to_tell": 8}, "mean_difference": 0.177, "mean_absolute_difference_as_percent_of_the_mean_size": 14.6, "mean_absolute_difference_in_changes_between_members_as_percent_of_their_mean_size": 26.4}, "CCSD(T) on a cluster against r²SCAN+rVV10": {"on_each_member's_sign": {"agree": 11, "disagree": 0}, "on_each_pair's_order": {"agree": 45, "disagree": 0, "too_close_to_tell": 10}, "mean_difference": 0.191, "mean_absolute_difference_as_percent_of_the_mean_size": 15.4, "mean_absolute_difference_in_changes_between_members_as_percent_of_their_mean_size": 29.5}, "RPBE against r²SCAN+rVV10": {"on_each_member's_sign": {"agree": 11, "disagree": 0}, "on_each_pair's_order": {"agree": 41, "disagree": 7, "too_close_to_tell": 7}, "mean_difference": 0.141, "mean_absolute_difference_as_percent_of_the_mean_size": 15.4, "mean_absolute_difference_in_changes_between_members_as_percent_of_their_mean_size": 46.4}}}, {"quantity": "the largest rise on the whole way from the reactants to the products, any desorption included, in eV", "methods_and_checks": [{"for": ["AsH₃(g) + Cl* → AsH₂* + HCl(g)", "GeH₄(g) + Cl* → GeH₃* + HCl(g)", "GeH₄(g) + Cl* → H* + GeH₃Cl(g)", "Ge₂H₆(g) + Cl* → GeH₃* + GeH₃Cl(g)", "H₂(g) + Cl* → H* + HCl(g)", "P(SiH₃)₃(g) + Cl* → P(SiH₃)₂* + SiH₃Cl(g)", "PH₃(g) + Cl* → PH₂* + HCl(g)", "SiH₂Cl₂(g) + Cl* → H* + SiHCl₃(g)", "SiH₄(g) + Cl* → H* + SiH₃Cl(g)", "SiH₄(g) + Cl* → SiH₃* + HCl(g)", "Si₂H₆(g) + Cl* → SiH₃* + SiH₃Cl(g)"], "about": "Plane-wave PAW DFT on slabs in the DFT code, with no zero-point terms. A learned potential proposed the structures, r²SCAN+rVV10 converged them, and any other method is a single point on those. This sort of step hasn't been checked against measurements. Where 17 of our saddles' energies from the gas were set against experiments, mostly for small molecules on silicon and metals, r²SCAN+rVV10 was off by 0.38 eV on average (70% of their mean size), and too low in 16. On the same structures the error was 0.30 eV (55%) in rev-vdW-DF2, 0.28 eV (51%) in RPBE. RPBE has no dispersion term, so can put a state that dispersion binds, as it does a large adsorbed molecule, far too high. The methods' agreement is therefore also counted without it. A value “on a cluster” is a hybrid's on the slab, corrected to the named method on a cluster that is cut from it, and so isn't independent of that hybrid's."}, {"for": ["BH₃(g) + Cl* → BH₂* + HCl(g)"], "about": "Plane-wave PAW DFT on slabs in the DFT code, with no zero-point terms. A learned potential proposed the structures, r²SCAN+rVV10 converged them, and any other method is a single point on those. This sort of step hasn't been checked against measurements. Where 17 of our saddles' energies from the gas were set against experiments, mostly for small molecules on silicon and metals, r²SCAN+rVV10 was off by 0.38 eV on average (70% of their mean size), and too low in 16. On the same structures the error was 0.30 eV (55%) in rev-vdW-DF2, 0.28 eV (51%) in RPBE. RPBE has no dispersion term, so can put a state that dispersion binds, as it does a large adsorbed molecule, far too high. The methods' agreement is therefore also counted without it."}], "members": [{"member": "AsH₃(g) + Cl* → AsH₂* + HCl(g)", "r²SCAN+rVV10": 0.77, "CCSD(T) on a cluster": 0.89, "HSE06-D3(BJ)": 0.71, "rev-vdW-DF2": 0.72, "RPBE": 1.46, "ωB97M-V": 0.9}, {"member": "BH₃(g) + Cl* → BH₂* + HCl(g)", "r²SCAN+rVV10": 0.84, "HSE06-D3(BJ)": 0.82, "rev-vdW-DF2": 0.69, "RPBE": 0.94, "ωB97M-V": 0.9}, {"member": "GeH₄(g) + Cl* → GeH₃* + HCl(g)", "r²SCAN+rVV10": 1.48, "CCSD(T) on a cluster": 1.69, "HSE06-D3(BJ)": 1.49, "rev-vdW-DF2": 1.33, "RPBE": 2.07, "ωB97M-V": 1.69}, {"member": "GeH₄(g) + Cl* → H* + GeH₃Cl(g)", "r²SCAN+rVV10": 1.31, "CCSD(T) on a cluster": 1.49, "HSE06-D3(BJ)": 1.31, "rev-vdW-DF2": 1.22, "RPBE": 1.84, "ωB97M-V": 1.44}, {"member": "Ge₂H₆(g) + Cl* → GeH₃* + GeH₃Cl(g)", "note": "Its own record lists a doubt.", "r²SCAN+rVV10": 1.65, "CCSD(T) on a cluster": 1.83, "HSE06-D3(BJ)": 1.71, "rev-vdW-DF2": 1.47, "RPBE": 1.98, "ωB97M-V": 1.88}, {"member": "H₂(g) + Cl* → H* + HCl(g)", "r²SCAN+rVV10": 1.62, "CCSD(T) on a cluster": 1.98, "HSE06-D3(BJ)": 1.71, "rev-vdW-DF2": 1.57, "RPBE": 1.72, "ωB97M-V": 1.94}, {"member": "P(SiH₃)₃(g) + Cl* → P(SiH₃)₂* + SiH₃Cl(g)", "r²SCAN+rVV10": 0.75, "CCSD(T) on a cluster": 0.73, "HSE06-D3(BJ)": 0.72, "rev-vdW-DF2": 0.75, "RPBE": 1.92, "ωB97M-V": 0.71}, {"member": "PH₃(g) + Cl* → PH₂* + HCl(g)", "r²SCAN+rVV10": 0.76, "CCSD(T) on a cluster": 0.82, "HSE06-D3(BJ)": 0.72, "rev-vdW-DF2": 0.72, "RPBE": 1.34, "ωB97M-V": 0.83}, {"member": "SiH₂Cl₂(g) + Cl* → H* + SiHCl₃(g)", "r²SCAN+rVV10": 1.22, "CCSD(T) on a cluster": 1.46, "HSE06-D3(BJ)": 1.23, "rev-vdW-DF2": 1.18, "RPBE": 1.86, "ωB97M-V": 1.44}, {"member": "SiH₄(g) + Cl* → H* + SiH₃Cl(g)", "r²SCAN+rVV10": 1.23, "CCSD(T) on a cluster": 1.49, "HSE06-D3(BJ)": 1.26, "rev-vdW-DF2": 1.18, "RPBE": 1.58, "ωB97M-V": 1.47}, {"member": "SiH₄(g) + Cl* → SiH₃* + HCl(g)", "r²SCAN+rVV10": 1.61, "CCSD(T) on a cluster": 1.85, "HSE06-D3(BJ)": 1.62, "rev-vdW-DF2": 1.48, "RPBE": 2.19, "ωB97M-V": 1.84}, {"member": "Si₂H₆(g) + Cl* → SiH₃* + SiH₃Cl(g)", "note": "Its own record lists a doubt.", "r²SCAN+rVV10": 1.53, "CCSD(T) on a cluster": 1.8, "HSE06-D3(BJ)": 1.54, "rev-vdW-DF2": 1.44, "RPBE": 2.43, "ωB97M-V": 1.74}], "agreement": {"margin": 0.03, "all methods but CCSD(T) on a cluster and RPBE": {"on_each_member's_sign": {"agree": 12, "disagree": 0}, "on_each_pair's_order": {"agree": 53, "disagree": 1, "too_close_to_tell": 12}}, "all methods": {"on_each_member's_sign": {"agree": 12, "disagree": 0}, "on_each_pair's_order": {"agree": 43, "disagree": 19, "too_close_to_tell": 4}}, "HSE06-D3(BJ) against r²SCAN+rVV10": {"on_each_member's_sign": {"agree": 12, "disagree": 0}, "on_each_pair's_order": {"agree": 60, "disagree": 0, "too_close_to_tell": 6}, "mean_difference": 0.00583, "mean_absolute_difference_as_percent_of_the_mean_size": 2.5, "mean_absolute_difference_in_changes_between_members_as_percent_of_their_mean_size": 11.3}, "rev-vdW-DF2 against r²SCAN+rVV10": {"on_each_member's_sign": {"agree": 12, "disagree": 0}, "on_each_pair's_order": {"agree": 55, "disagree": 1, "too_close_to_tell": 10}, "mean_difference": -0.085, "mean_absolute_difference_as_percent_of_the_mean_size": 6.9, "mean_absolute_difference_in_changes_between_members_as_percent_of_their_mean_size": 15.5}, "ωB97M-V against r²SCAN+rVV10": {"on_each_member's_sign": {"agree": 12, "disagree": 0}, "on_each_pair's_order": {"agree": 57, "disagree": 0, "too_close_to_tell": 9}, "mean_difference": 0.167, "mean_absolute_difference_as_percent_of_the_mean_size": 14.2, "mean_absolute_difference_in_changes_between_members_as_percent_of_their_mean_size": 26.8}, "RPBE against r²SCAN+rVV10": {"on_each_member's_sign": {"agree": 12, "disagree": 0}, "on_each_pair's_order": {"agree": 44, "disagree": 15, "too_close_to_tell": 7}, "mean_difference": 0.547, "mean_absolute_difference_as_percent_of_the_mean_size": 44.4, "mean_absolute_difference_in_changes_between_members_as_percent_of_their_mean_size": 83.1}, "CCSD(T) on a cluster against r²SCAN+rVV10": {"on_each_member's_sign": {"agree": 11, "disagree": 0}, "on_each_pair's_order": {"agree": 45, "disagree": 0, "too_close_to_tell": 10}, "mean_difference": 0.191, "mean_absolute_difference_as_percent_of_the_mean_size": 15.4, "mean_absolute_difference_in_changes_between_members_as_percent_of_their_mean_size": 29.5}}}, {"quantity": "the saddle's energy from the gas, in eV", "methods_and_checks": [{"for": ["AsH₃(g) + Cl* → AsH₂* + HCl(g)", "GeH₄(g) + Cl* → GeH₃* + HCl(g)", "GeH₄(g) + Cl* → H* + GeH₃Cl(g)", "Ge₂H₆(g) + Cl* → GeH₃* + GeH₃Cl(g)", "H₂(g) + Cl* → H* + HCl(g)", "P(SiH₃)₃(g) + Cl* → P(SiH₃)₂* + SiH₃Cl(g)", "PH₃(g) + Cl* → PH₂* + HCl(g)", "SiH₂Cl₂(g) + Cl* → H* + SiHCl₃(g)", "SiH₄(g) + Cl* → H* + SiH₃Cl(g)", "SiH₄(g) + Cl* → SiH₃* + HCl(g)", "Si₂H₆(g) + Cl* → SiH₃* + SiH₃Cl(g)"], "about": "Plane-wave PAW DFT on slabs in the DFT code, with no zero-point terms. A learned potential proposed the structures, r²SCAN+rVV10 converged them, and any other method is a single point on those. This sort of step hasn't been checked against measurements. Where 17 of our saddles' energies from the gas were set against experiments, mostly for small molecules on silicon and metals, r²SCAN+rVV10 was off by 0.38 eV on average (70% of their mean size), and too low in 16. On the same structures the error was 0.30 eV (55%) in rev-vdW-DF2, 0.28 eV (51%) in RPBE. RPBE has no dispersion term, so can put a state that dispersion binds, as it does a large adsorbed molecule, far too high. The methods' agreement is therefore also counted without it. A value “on a cluster” is a hybrid's on the slab, corrected to the named method on a cluster that is cut from it, and so isn't independent of that hybrid's."}, {"for": ["BH₃(g) + Cl* → BH₂* + HCl(g)"], "about": "Plane-wave PAW DFT on slabs in the DFT code, with no zero-point terms. A learned potential proposed the structures, r²SCAN+rVV10 converged them, and any other method is a single point on those. This sort of step hasn't been checked against measurements. Where 17 of our saddles' energies from the gas were set against experiments, mostly for small molecules on silicon and metals, r²SCAN+rVV10 was off by 0.38 eV on average (70% of their mean size), and too low in 16. On the same structures the error was 0.30 eV (55%) in rev-vdW-DF2, 0.28 eV (51%) in RPBE. RPBE has no dispersion term, so can put a state that dispersion binds, as it does a large adsorbed molecule, far too high. The methods' agreement is therefore also counted without it."}], "members": [{"member": "AsH₃(g) + Cl* → AsH₂* + HCl(g)", "r²SCAN+rVV10": 0.56, "CCSD(T) on a cluster": 0.65, "HSE06-D3(BJ)": 0.43, "rev-vdW-DF2": 0.56, "RPBE": 1.46, "ωB97M-V": 0.64}, {"member": "BH₃(g) + Cl* → BH₂* + HCl(g)", "note": "Only a part of the step has a saddle."}, {"member": "GeH₄(g) + Cl* → GeH₃* + HCl(g)", "r²SCAN+rVV10": 1.31, "CCSD(T) on a cluster": 1.48, "HSE06-D3(BJ)": 1.26, "rev-vdW-DF2": 1.2, "RPBE": 2.07, "ωB97M-V": 1.45}, {"member": "GeH₄(g) + Cl* → H* + GeH₃Cl(g)", "r²SCAN+rVV10": 1.14, "CCSD(T) on a cluster": 1.27, "HSE06-D3(BJ)": 1.08, "rev-vdW-DF2": 1.09, "RPBE": 1.84, "ωB97M-V": 1.2}, {"member": "Ge₂H₆(g) + Cl* → GeH₃* + GeH₃Cl(g)", "note": "Its own record lists a doubt.", "r²SCAN+rVV10": 1.32, "CCSD(T) on a cluster": 1.41, "HSE06-D3(BJ)": 1.29, "rev-vdW-DF2": 1.21, "RPBE": 1.98, "ωB97M-V": 1.42}, {"member": "H₂(g) + Cl* → H* + HCl(g)", "r²SCAN+rVV10": 1.59, "CCSD(T) on a cluster": 1.93, "HSE06-D3(BJ)": 1.65, "rev-vdW-DF2": 1.54, "RPBE": 1.72, "ωB97M-V": 1.88}, {"member": "P(SiH₃)₃(g) + Cl* → P(SiH₃)₂* + SiH₃Cl(g)", "r²SCAN+rVV10": 0.2, "CCSD(T) on a cluster": 0.06, "HSE06-D3(BJ)": -0.06, "rev-vdW-DF2": 0.2, "RPBE": 1.92, "ωB97M-V": 0.05}, {"member": "PH₃(g) + Cl* → PH₂* + HCl(g)", "r²SCAN+rVV10": 0.46, "CCSD(T) on a cluster": 0.61, "HSE06-D3(BJ)": 0.39, "rev-vdW-DF2": 0.48, "RPBE": 1.34, "ωB97M-V": 0.61}, {"member": "SiH₂Cl₂(g) + Cl* → H* + SiHCl₃(g)", "r²SCAN+rVV10": 0.94, "CCSD(T) on a cluster": 1.15, "HSE06-D3(BJ)": 0.89, "rev-vdW-DF2": 0.95, "RPBE": 1.86, "ωB97M-V": 1.11}, {"member": "SiH₄(g) + Cl* → H* + SiH₃Cl(g)", "r²SCAN+rVV10": 1.05, "CCSD(T) on a cluster": 1.27, "HSE06-D3(BJ)": 1.03, "rev-vdW-DF2": 1.03, "RPBE": 1.58, "ωB97M-V": 1.23}, {"member": "SiH₄(g) + Cl* → SiH₃* + HCl(g)", "r²SCAN+rVV10": 1.43, "CCSD(T) on a cluster": 1.62, "HSE06-D3(BJ)": 1.39, "rev-vdW-DF2": 1.33, "RPBE": 2.19, "ωB97M-V": 1.6}, {"member": "Si₂H₆(g) + Cl* → SiH₃* + SiH₃Cl(g)", "note": "Its own record lists a doubt.", "r²SCAN+rVV10": 1.2, "CCSD(T) on a cluster": 1.38, "HSE06-D3(BJ)": 1.12, "rev-vdW-DF2": 1.16, "RPBE": 2.43, "ωB97M-V": 1.28}], "agreement": {"margin": 0.03, "all methods but CCSD(T) on a cluster and RPBE": {"on_each_member's_sign": {"agree": 10, "disagree": 1}, "on_each_pair's_order": {"agree": 52, "disagree": 0, "too_close_to_tell": 3}}, "all methods": {"on_each_member's_sign": {"agree": 10, "disagree": 1}, "on_each_pair's_order": {"agree": 35, "disagree": 16, "too_close_to_tell": 4}}, "HSE06-D3(BJ) against r²SCAN+rVV10": {"on_each_member's_sign": {"agree": 10, "disagree": 1}, "on_each_pair's_order": {"agree": 54, "disagree": 0, "too_close_to_tell": 1}, "mean_difference": -0.0664, "mean_absolute_difference_as_percent_of_the_mean_size": 7.6, "mean_absolute_difference_in_changes_between_members_as_percent_of_their_mean_size": 16.1}, "rev-vdW-DF2 against r²SCAN+rVV10": {"on_each_member's_sign": {"agree": 11, "disagree": 0}, "on_each_pair's_order": {"agree": 54, "disagree": 0, "too_close_to_tell": 1}, "mean_difference": -0.0409, "mean_absolute_difference_as_percent_of_the_mean_size": 4.6, "mean_absolute_difference_in_changes_between_members_as_percent_of_their_mean_size": 11.1}, "ωB97M-V against r²SCAN+rVV10": {"on_each_member's_sign": {"agree": 11, "disagree": 0}, "on_each_pair's_order": {"agree": 52, "disagree": 0, "too_close_to_tell": 3}, "mean_difference": 0.115, "mean_absolute_difference_as_percent_of_the_mean_size": 14.0, "mean_absolute_difference_in_changes_between_members_as_percent_of_their_mean_size": 22.7}, "CCSD(T) on a cluster against r²SCAN+rVV10": {"on_each_member's_sign": {"agree": 11, "disagree": 0}, "on_each_pair's_order": {"agree": 52, "disagree": 0, "too_close_to_tell": 3}, "mean_difference": 0.148, "mean_absolute_difference_as_percent_of_the_mean_size": 17.1, "mean_absolute_difference_in_changes_between_members_as_percent_of_their_mean_size": 24.5}, "RPBE against r²SCAN+rVV10": {"on_each_member's_sign": {"agree": 11, "disagree": 0}, "on_each_pair's_order": {"agree": 37, "disagree": 16, "too_close_to_tell": 2}, "mean_difference": 0.835, "mean_absolute_difference_as_percent_of_the_mean_size": 82.1, "mean_absolute_difference_in_changes_between_members_as_percent_of_their_mean_size": 86.1}}}, {"quantity": "the adsorption energy, in eV", "methods_and_checks": [{"for": ["AsH₃(g) + Cl* → AsH₂* + HCl(g)", "GeH₄(g) + Cl* → GeH₃* + HCl(g)", "GeH₄(g) + Cl* → H* + GeH₃Cl(g)", "Ge₂H₆(g) + Cl* → GeH₃* + GeH₃Cl(g)", "H₂(g) + Cl* → H* + HCl(g)", "P(SiH₃)₃(g) + Cl* → P(SiH₃)₂* + SiH₃Cl(g)", "PH₃(g) + Cl* → PH₂* + HCl(g)", "SiH₂Cl₂(g) + Cl* → H* + SiHCl₃(g)", "SiH₄(g) + Cl* → H* + SiH₃Cl(g)", "SiH₄(g) + Cl* → SiH₃* + HCl(g)", "Si₂H₆(g) + Cl* → SiH₃* + SiH₃Cl(g)"], "about": "Plane-wave PAW DFT on slabs in the DFT code, with no zero-point terms. A learned potential proposed the structures, r²SCAN+rVV10 converged them, and any other method is a single point on those. This sort of step hasn't been checked against measurements. Where 17 of our saddles' energies from the gas were set against experiments, mostly for small molecules on silicon and metals, r²SCAN+rVV10 was off by 0.38 eV on average (70% of their mean size), and too low in 16. On the same structures the error was 0.30 eV (55%) in rev-vdW-DF2, 0.28 eV (51%) in RPBE. RPBE has no dispersion term, so can put a state that dispersion binds, as it does a large adsorbed molecule, far too high. The methods' agreement is therefore also counted without it. A value “on a cluster” is a hybrid's on the slab, corrected to the named method on a cluster that is cut from it, and so isn't independent of that hybrid's."}, {"for": ["BH₃(g) + Cl* → BH₂* + HCl(g)"], "about": "Plane-wave PAW DFT on slabs in the DFT code, with no zero-point terms. A learned potential proposed the structures, r²SCAN+rVV10 converged them, and any other method is a single point on those. This sort of step hasn't been checked against measurements. Where 17 of our saddles' energies from the gas were set against experiments, mostly for small molecules on silicon and metals, r²SCAN+rVV10 was off by 0.38 eV on average (70% of their mean size), and too low in 16. On the same structures the error was 0.30 eV (55%) in rev-vdW-DF2, 0.28 eV (51%) in RPBE. RPBE has no dispersion term, so can put a state that dispersion binds, as it does a large adsorbed molecule, far too high. The methods' agreement is therefore also counted without it."}], "members": [{"member": "AsH₃(g) + Cl* → AsH₂* + HCl(g)", "r²SCAN+rVV10": -0.21, "CCSD(T) on a cluster": -0.24, "HSE06-D3(BJ)": -0.28, "rev-vdW-DF2": -0.16, "RPBE": 0.39, "ωB97M-V": -0.26}, {"member": "BH₃(g) + Cl* → BH₂* + HCl(g)", "note": "In its adsorbed state a bond of the surface's own has already changed.", "r²SCAN+rVV10": -0.6, "HSE06-D3(BJ)": -0.59, "rev-vdW-DF2": -0.45, "RPBE": 0.29, "ωB97M-V": -0.47}, {"member": "GeH₄(g) + Cl* → GeH₃* + HCl(g)", "r²SCAN+rVV10": -0.17, "CCSD(T) on a cluster": -0.22, "HSE06-D3(BJ)": -0.23, "rev-vdW-DF2": -0.13, "RPBE": 0.33, "ωB97M-V": -0.24}, {"member": "GeH₄(g) + Cl* → H* + GeH₃Cl(g)", "r²SCAN+rVV10": -0.18, "CCSD(T) on a cluster": -0.22, "HSE06-D3(BJ)": -0.23, "rev-vdW-DF2": -0.13, "RPBE": 0.34, "ωB97M-V": -0.24}, {"member": "Ge₂H₆(g) + Cl* → GeH₃* + GeH₃Cl(g)", "note": "Its own record lists a doubt.", "r²SCAN+rVV10": -0.33, "CCSD(T) on a cluster": -0.42, "HSE06-D3(BJ)": -0.43, "rev-vdW-DF2": -0.26, "RPBE": 0.62, "ωB97M-V": -0.46}, {"member": "H₂(g) + Cl* → H* + HCl(g)", "r²SCAN+rVV10": -0.03, "CCSD(T) on a cluster": -0.05, "HSE06-D3(BJ)": -0.06, "rev-vdW-DF2": -0.03, "RPBE": 0.03, "ωB97M-V": -0.05}, {"member": "P(SiH₃)₃(g) + Cl* → P(SiH₃)₂* + SiH₃Cl(g)", "r²SCAN+rVV10": -0.55, "CCSD(T) on a cluster": -0.67, "HSE06-D3(BJ)": -0.78, "rev-vdW-DF2": -0.55, "RPBE": 1.1, "ωB97M-V": -0.66}, {"member": "PH₃(g) + Cl* → PH₂* + HCl(g)", "r²SCAN+rVV10": -0.29, "CCSD(T) on a cluster": -0.2, "HSE06-D3(BJ)": -0.32, "rev-vdW-DF2": -0.25, "RPBE": 0.42, "ωB97M-V": -0.22}, {"member": "SiH₂Cl₂(g) + Cl* → H* + SiHCl₃(g)", "r²SCAN+rVV10": -0.27, "CCSD(T) on a cluster": -0.31, "HSE06-D3(BJ)": -0.34, "rev-vdW-DF2": -0.23, "RPBE": 0.41, "ωB97M-V": -0.33}, {"member": "SiH₄(g) + Cl* → H* + SiH₃Cl(g)", "r²SCAN+rVV10": -0.18, "CCSD(T) on a cluster": -0.23, "HSE06-D3(BJ)": -0.23, "rev-vdW-DF2": -0.15, "RPBE": 0.34, "ωB97M-V": -0.25}, {"member": "SiH₄(g) + Cl* → SiH₃* + HCl(g)", "r²SCAN+rVV10": -0.18, "CCSD(T) on a cluster": -0.23, "HSE06-D3(BJ)": -0.23, "rev-vdW-DF2": -0.15, "RPBE": 0.33, "ωB97M-V": -0.24}, {"member": "Si₂H₆(g) + Cl* → SiH₃* + SiH₃Cl(g)", "note": "Its own record lists a doubt.", "r²SCAN+rVV10": -0.33, "CCSD(T) on a cluster": -0.42, "HSE06-D3(BJ)": -0.42, "rev-vdW-DF2": -0.28, "RPBE": 0.6, "ωB97M-V": -0.46}], "agreement": {"margin": 0.03, "all methods but CCSD(T) on a cluster and RPBE": {"on_each_member's_sign": {"agree": 11, "disagree": 0, "too_close_to_tell": 1}, "on_each_pair's_order": {"agree": 43, "disagree": 2, "too_close_to_tell": 21}}, "all methods": {"on_each_member's_sign": {"agree": 0, "disagree": 11, "too_close_to_tell": 1}, "on_each_pair's_order": {"agree": 7, "disagree": 48, "too_close_to_tell": 11}}, "HSE06-D3(BJ) against r²SCAN+rVV10": {"on_each_member's_sign": {"agree": 11, "disagree": 0, "too_close_to_tell": 1}, "on_each_pair's_order": {"agree": 54, "disagree": 1, "too_close_to_tell": 11}, "mean_difference": -0.0683, "mean_absolute_difference_as_percent_of_the_mean_size": 25.3, "mean_absolute_difference_in_changes_between_members_as_percent_of_their_mean_size": 32.5}, "rev-vdW-DF2 against r²SCAN+rVV10": {"on_each_member's_sign": {"agree": 11, "disagree": 0, "too_close_to_tell": 1}, "on_each_pair's_order": {"agree": 50, "disagree": 1, "too_close_to_tell": 15}, "mean_difference": 0.0458, "mean_absolute_difference_as_percent_of_the_mean_size": 16.6, "mean_absolute_difference_in_changes_between_members_as_percent_of_their_mean_size": 21.5}, "ωB97M-V against r²SCAN+rVV10": {"on_each_member's_sign": {"agree": 11, "disagree": 0, "too_close_to_tell": 1}, "on_each_pair's_order": {"agree": 46, "disagree": 2, "too_close_to_tell": 18}, "mean_difference": -0.0467, "mean_absolute_difference_as_percent_of_the_mean_size": 28.9, "mean_absolute_difference_in_changes_between_members_as_percent_of_their_mean_size": 45.6}, "RPBE against r²SCAN+rVV10": {"on_each_member's_sign": {"agree": 0, "disagree": 11, "too_close_to_tell": 1}, "on_each_pair's_order": {"agree": 10, "disagree": 43, "too_close_to_tell": 13}, "mean_difference": 0.71, "mean_absolute_difference_as_percent_of_the_mean_size": 256.6, "mean_absolute_difference_in_changes_between_members_as_percent_of_their_mean_size": 227.1}, "CCSD(T) on a cluster against r²SCAN+rVV10": {"on_each_member's_sign": {"agree": 10, "disagree": 0, "too_close_to_tell": 1}, "on_each_pair's_order": {"agree": 38, "disagree": 1, "too_close_to_tell": 16}, "mean_difference": -0.0445, "mean_absolute_difference_as_percent_of_the_mean_size": 24.6, "mean_absolute_difference_in_changes_between_members_as_percent_of_their_mean_size": 38.5}}}, {"quantity": "the reaction energy, in eV", "methods_and_checks": [{"for": ["AsH₃(g) + Cl* → AsH₂* + HCl(g)", "GeH₄(g) + Cl* → GeH₃* + HCl(g)", "GeH₄(g) + Cl* → H* + GeH₃Cl(g)", "Ge₂H₆(g) + Cl* → GeH₃* + GeH₃Cl(g)", "H₂(g) + Cl* → H* + HCl(g)", "P(SiH₃)₃(g) + Cl* → P(SiH₃)₂* + SiH₃Cl(g)", "PH₃(g) + Cl* → PH₂* + HCl(g)", "SiH₂Cl₂(g) + Cl* → H* + SiHCl₃(g)", "SiH₄(g) + Cl* → H* + SiH₃Cl(g)", "SiH₄(g) + Cl* → SiH₃* + HCl(g)", "Si₂H₆(g) + Cl* → SiH₃* + SiH₃Cl(g)"], "about": "Plane-wave PAW DFT on slabs in the DFT code, with no zero-point terms. A learned potential proposed the structures, r²SCAN+rVV10 converged them, and any other method is a single point on those. This sort of step hasn't been checked against measurements. Where 17 of our saddles' energies from the gas were set against experiments, mostly for small molecules on silicon and metals, r²SCAN+rVV10 was off by 0.38 eV on average (70% of their mean size), and too low in 16. On the same structures the error was 0.30 eV (55%) in rev-vdW-DF2, 0.28 eV (51%) in RPBE. RPBE has no dispersion term, so can put a state that dispersion binds, as it does a large adsorbed molecule, far too high. The methods' agreement is therefore also counted without it. A value “on a cluster” is a hybrid's on the slab, corrected to the named method on a cluster that is cut from it, and so isn't independent of that hybrid's."}, {"for": ["BH₃(g) + Cl* → BH₂* + HCl(g)"], "about": "Plane-wave PAW DFT on slabs in the DFT code, with no zero-point terms. A learned potential proposed the structures, r²SCAN+rVV10 converged them, and any other method is a single point on those. This sort of step hasn't been checked against measurements. Where 17 of our saddles' energies from the gas were set against experiments, mostly for small molecules on silicon and metals, r²SCAN+rVV10 was off by 0.38 eV on average (70% of their mean size), and too low in 16. On the same structures the error was 0.30 eV (55%) in rev-vdW-DF2, 0.28 eV (51%) in RPBE. RPBE has no dispersion term, so can put a state that dispersion binds, as it does a large adsorbed molecule, far too high. The methods' agreement is therefore also counted without it."}], "members": [{"member": "AsH₃(g) + Cl* → AsH₂* + HCl(g)", "r²SCAN+rVV10": -0.08, "CCSD(T) on a cluster": -0.19, "HSE06-D3(BJ)": -0.22, "rev-vdW-DF2": -0.12, "RPBE": -0.01, "ωB97M-V": -0.14}, {"member": "BH₃(g) + Cl* → BH₂* + HCl(g)", "r²SCAN+rVV10": 0.24, "HSE06-D3(BJ)": 0.23, "rev-vdW-DF2": 0.15, "RPBE": 0.37, "ωB97M-V": 0.38}, {"member": "GeH₄(g) + Cl* → GeH₃* + HCl(g)", "r²SCAN+rVV10": 0.05, "CCSD(T) on a cluster": -0.09, "HSE06-D3(BJ)": -0.1, "rev-vdW-DF2": -0.01, "RPBE": 0.1, "ωB97M-V": -0.05}, {"member": "GeH₄(g) + Cl* → H* + GeH₃Cl(g)", "r²SCAN+rVV10": 0.2, "CCSD(T) on a cluster": 0.15, "HSE06-D3(BJ)": 0.2, "rev-vdW-DF2": 0.2, "RPBE": 0.07, "ωB97M-V": 0.12}, {"member": "Ge₂H₆(g) + Cl* → GeH₃* + GeH₃Cl(g)", "note": "Its own record lists a doubt.", "r²SCAN+rVV10": -0.32, "CCSD(T) on a cluster": -0.43, "HSE06-D3(BJ)": -0.42, "rev-vdW-DF2": -0.35, "RPBE": -0.22, "ωB97M-V": -0.44}, {"member": "H₂(g) + Cl* → H* + HCl(g)", "r²SCAN+rVV10": 0.73, "CCSD(T) on a cluster": 0.61, "HSE06-D3(BJ)": 0.67, "rev-vdW-DF2": 0.72, "RPBE": 0.53, "ωB97M-V": 0.6}, {"member": "P(SiH₃)₃(g) + Cl* → P(SiH₃)₂* + SiH₃Cl(g)", "r²SCAN+rVV10": -0.53, "HSE06-D3(BJ)": -0.68, "rev-vdW-DF2": -0.55, "RPBE": 0.07, "ωB97M-V": -0.67}, {"member": "PH₃(g) + Cl* → PH₂* + HCl(g)", "r²SCAN+rVV10": 0.19, "CCSD(T) on a cluster": 0.09, "HSE06-D3(BJ)": 0.07, "rev-vdW-DF2": 0.14, "RPBE": 0.23, "ωB97M-V": 0.13}, {"member": "SiH₂Cl₂(g) + Cl* → H* + SiHCl₃(g)", "r²SCAN+rVV10": -0.15, "CCSD(T) on a cluster": -0.18, "HSE06-D3(BJ)": -0.11, "rev-vdW-DF2": -0.11, "RPBE": -0.19, "ωB97M-V": -0.2}, {"member": "SiH₄(g) + Cl* → H* + SiH₃Cl(g)", "r²SCAN+rVV10": -0.06, "CCSD(T) on a cluster": -0.12, "HSE06-D3(BJ)": -0.05, "rev-vdW-DF2": -0.03, "RPBE": -0.15, "ωB97M-V": -0.14}, {"member": "SiH₄(g) + Cl* → SiH₃* + HCl(g)", "r²SCAN+rVV10": 0.23, "CCSD(T) on a cluster": 0.12, "HSE06-D3(BJ)": 0.09, "rev-vdW-DF2": 0.19, "RPBE": 0.28, "ωB97M-V": 0.15}, {"member": "Si₂H₆(g) + Cl* → SiH₃* + SiH₃Cl(g)", "note": "Its own record lists a doubt.", "r²SCAN+rVV10": -0.68, "CCSD(T) on a cluster": -0.82, "HSE06-D3(BJ)": -0.74, "rev-vdW-DF2": -0.68, "RPBE": -0.52, "ωB97M-V": -0.83}], "agreement": {"margin": 0.03, "all methods but CCSD(T) on a cluster and RPBE": {"on_each_member's_sign": {"agree": 10, "disagree": 1, "too_close_to_tell": 1}, "on_each_pair's_order": {"agree": 56, "disagree": 4, "too_close_to_tell": 6}}, "all methods": {"on_each_member's_sign": {"agree": 8, "disagree": 2, "too_close_to_tell": 2}, "on_each_pair's_order": {"agree": 48, "disagree": 11, "too_close_to_tell": 7}}, "HSE06-D3(BJ) against r²SCAN+rVV10": {"on_each_member's_sign": {"agree": 11, "disagree": 1}, "on_each_pair's_order": {"agree": 57, "disagree": 2, "too_close_to_tell": 7}, "mean_difference": -0.0733, "mean_absolute_difference_as_percent_of_the_mean_size": 28.3, "mean_absolute_difference_in_changes_between_members_as_percent_of_their_mean_size": 18.6}, "rev-vdW-DF2 against r²SCAN+rVV10": {"on_each_member's_sign": {"agree": 10, "disagree": 0, "too_close_to_tell": 2}, "on_each_pair's_order": {"agree": 58, "disagree": 1, "too_close_to_tell": 7}, "mean_difference": -0.0225, "mean_absolute_difference_as_percent_of_the_mean_size": 11.8, "mean_absolute_difference_in_changes_between_members_as_percent_of_their_mean_size": 10.0}, "ωB97M-V against r²SCAN+rVV10": {"on_each_member's_sign": {"agree": 11, "disagree": 1}, "on_each_pair's_order": {"agree": 61, "disagree": 0, "too_close_to_tell": 5}, "mean_difference": -0.0758, "mean_absolute_difference_as_percent_of_the_mean_size": 34.4, "mean_absolute_difference_in_changes_between_members_as_percent_of_their_mean_size": 16.7}, "RPBE against r²SCAN+rVV10": {"on_each_member's_sign": {"agree": 10, "disagree": 1, "too_close_to_tell": 1}, "on_each_pair's_order": {"agree": 54, "disagree": 4, "too_close_to_tell": 8}, "mean_difference": 0.0617, "mean_absolute_difference_as_percent_of_the_mean_size": 48.0, "mean_absolute_difference_in_changes_between_members_as_percent_of_their_mean_size": 47.4}, "CCSD(T) on a cluster against r²SCAN+rVV10": {"on_each_member's_sign": {"agree": 9, "disagree": 1}, "on_each_pair's_order": {"agree": 39, "disagree": 0, "too_close_to_tell": 6}, "mean_difference": -0.097, "mean_absolute_difference_as_percent_of_the_mean_size": 36.1, "mean_absolute_difference_in_changes_between_members_as_percent_of_their_mean_size": 10.2}}}]}